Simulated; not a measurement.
{"formula": "TlMgMnTe3", "space_group": "P2_1/m", "property": "magnetic ground state among collinear orders", "method": {"name": "r²SCAN+rVV10", "program": "dft", "known_error": "On insulators without a U in our tests, it told rightly whether a magnet has a net moment or is an antiferromagnet in 124 of 135, missed measured ordered moments by 0.4 μB on average, and gave an order to 9 of 22 that really have none. Its competing phases and elements may have used any of our builds. Put on one zero, their energies agreed within 0.13 meV per atom in nine of ten, but about one magnetic run in fifty ended in another state."}, "notes": ["The moments are spins alone, and a site's is that within a sphere whose radius is about 0.4 of its atom's shortest bond.", "A label such as Te1 counts that element's sites, in the structure's order.", "The values with spin–orbit coupling rest on a further run, with no atom moved and the spins started along c. All the others leave it out.", "The ground state's band edges weren't searched for again with spin–orbit coupling, so its gap with that may be too wide. The ground state's two gaps alone don't show whether spin–orbit coupling has inverted the bands."], "caution": "Some of these results are doubtful; see the notes after them.", "structure": {"cell": {"a": 7.777, "b": 4.125, "c": 12.054, "beta": 108.25}, "sites": [["Tl", "2e", 0.2042, 0.25, 0.1881], ["Mg", "2e", 0.3964, 0.25, 0.8795], ["Mn", "2e", 0.8352, 0.25, 0.3888], ["Te", "2e", 0.4117, 0.25, 0.6506], ["Te", "2e", 0.7617, 0.25, 0.0343], ["Te", "2e", 0.9452, 0.25, 0.6341]], "relaxed_in": "r²SCAN+rVV10", "starting_structure": "a calculated one from the Alexandria database"}, "values": {"magnetic_order": "antiferromagnetic", "kind_of_order_is_decided_in_this_method": true, "net_moment_μB_per_formula_unit": 0.0, "site_moments_μB": {"Mn": [4.07, -4.07], "Te1": [0.12, -0.12], "Te3": [0.14, -0.14]}, "with_spin_orbit": {"sizes_of_spin_moments_μB": {"Mn": 4.07}}, "without_it_on_the_same_k_points": {"sizes_of_spin_moments_μB": {"Mn": 4.07}}, "list_of_orders": [{"order": "spins opposed in all of the Mn–Mn pairs at 3.87 Å, none at 6.64 Å and all at 9.26 Å", "energy_meV_per_magnetic_atom": -4.6}, {"order": "the ground state's order (spins opposed in all of the Mn–Mn pairs at 3.87 Å, none at 6.64 Å and none at 9.26 Å)", "energy_meV_per_magnetic_atom": -4.0}, {"order": "parallel spins", "energy_meV_per_magnetic_atom": 0}, {"order": "spins opposed in none of the Mn–Mn pairs at 3.87 Å, none at 6.64 Å and all at 9.26 Å", "energy_meV_per_magnetic_atom": 3.1}]}, "ground_state": {"method": "r²SCAN+rVV10", "program": "dft", "energy_above_hull_meV_per_atom": 58}, "notes_on_the_results": {"notes": ["By their coarse meshes of k-points, the list's energies can be several meV off.", "Spins are opposed in all of the Mn–Mn pairs at 3.70 Å and in none at 4.12 Å. The spins form (100) layers 2.4 to 5.0 Å apart, two up and two down.", "This is the lowest state found from ten collinear starts. The list's distances and energies, per Mn, are from rougher runs with fewer k-points, on the structure relaxed from parallel spins. With the two compared states relaxed and with the full k-points, this state lies 23 meV per Mn below parallel spins. The order that is lowest in the list has no final run to set against this one, so the pattern of the opposed spins is in doubt. The list leaves out further states, from +6.1 up.", "This order ends lower than in the list, after a relaxation that strains the crystal by up to 2.5% and shifts atoms by up to 0.12 Å.", "Calculated moments can open a gap as narrow as this crystal's in one that is really a metal, as r²SCAN's do in TaSe₂, though a real gap may also be wider."]}}